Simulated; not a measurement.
{"formula": "Na2Si3O7·H2O", "space_group": "P2_1/c", "property": "core-level binding energy in X-ray photoemission", "of": {"line": "O 1s"}, "method": {"name": "HSE06 without the valence electrons' spin–orbit coupling, with a core electron taken out of one atom in a supercell of 120 atoms, and the valence electrons relaxed (ΔSCF)", "program": "dft", "known_error": "In our tests without moments, this calculation in HSE06 missed 25 measured lines of B to Ti by 0.45 eV on average, mostly on the low side."}, "notes": ["The hole leaves the supercell charged. The DFT code adds 0.77 eV for its periodic images, with the electrons' permittivity of 2.2 to 2.3 that it gives in r²SCAN.", "Counted from the valence band's top, an energy tells as much of that top as of the atom's charge, and a spectrum that is counted from the Fermi level would lie higher.", "The sites of O are numbered as the structure lists them, and a value without a site is the mean over its atoms.", "The energies are the calculation's own, with no measured line to set their scale. In the supercell, the DFT code's search for a lower state of the electrons was off. Satellites, vibrations and surfaces are left out.", "The remaining notes are on the crystal's structure and ground state.", "The gap in r²SCAN is typically 20 to 30% too narrow, by our tests."], "structure": {"cell": {"a": 7.302, "b": 12.73, "c": 9.066, "beta": 119.16}, "sites": [["Na", "4e", 0.1471, 0.1684, 0.4946], ["Na", "4e", 0.2955, 0.5777, 0.9643], ["H", "4e", 0.1951, 0.0935, 0.8221], ["H", "4e", 0.1526, 0.0004, 0.6996], ["Si", "4e", 0.2211, 0.6305, 0.5635], ["Si", "4e", 0.2555, 0.1028, 0.179], ["Si", "4e", 0.3571, 0.696, 0.3103], ["O", "4e", 0.0232, 0.1565, 0.0625], ["O", "4e", 0.1138, 0.0756, 0.7044], ["O", "4e", 0.2054, 0.6172, 0.1699], ["O", "4e", 0.2599, 0.5056, 0.5814], ["O", "4e", 0.2912, 0.6805, 0.7489], ["O", "4e", 0.3217, 0.0869, 0.3701], ["O", "4e", 0.3581, 0.6878, 0.4909], ["O", "4e", 0.3959, 0.1874, 0.1392]], "relaxed_in": "r²SCAN", "starting_structure": "a measured one from the Crystallography Open Database"}, "values": {"binding_energy_from_the_valence_band_top_eV": 528.16, "binding_energy_from_the_valence_band_top_by_site_eV": {"O1": 528.64, "O2": 529.12, "O3": 526.65, "O4": 528.63, "O5": 528.72, "O6": 526.46, "O7": 528.62, "O8": 528.45}, "counted_from": "the valence band's top"}, "ground_state": {"method": "r²SCAN", "program": "dft", "energy_above_hull_meV_per_atom": 5, "magnetic_order": "none"}, "notes_on_the_results": {"notes": ["The same calculation in plain r²SCAN gives a mean of 529.68 eV. Part of that difference is the core's own, and alike in all of the element's crystals."]}, "run_times": {"this_property": ["HSE06 single point (60 atoms, 8 k-points): 37 s on 16 vCPUs (AMD EPYC).", "r²SCAN DFPT permittivity and Born charges with their ground state (60 atoms, 12 k-points, further k-points of its own for the field's response): 45 s on 16 vCPUs (AMD EPYC).", "pydefect, image-charge correction: 2 s on 4 vCPUs (AMD EPYC).", "HSE06 ΔSCF core-level binding energy from a ground state and a spin-polarised core-hole run, 8 runs (120 atoms, 4 k-points): 13 to 41 min each on 32 vCPUs, summing to 3.2 h.", "r²SCAN single point (60 atoms, 8 k-points): 21 s on 4 vCPUs (AMD EPYC).", "r²SCAN ΔSCF core-level binding energy from a ground state and a spin-polarised core-hole run, 8 runs (120 atoms, 4 k-points): 1.9 to 3.5 min each on 16 vCPUs (AMD EPYC), summing to 19 min.", "Together these used 108 vCPU-hours."]}}